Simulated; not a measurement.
{"series": "Core levels after a step on hydroxylated monoclinic HfO₂(-111), with 2.3 terminal OH and 2.3 bridging OH per nm²: ZrL₄ binds at O–H and loses L as HL", "what_changes": "the ligand L", "about": "These values are gathered from the members' own records, and the series may have further members that aren't given here. A pair of members is compared in the methods that have both. The methods disagree on it if two put it in opposite orders, each by more than any stated margin, and it's otherwise too close to tell if one is within that margin. Signs are counted likewise. A percentage is null where the mean size is within the margin. Agreement between methods doesn't show that they're right.", "quantities": [{"quantity": "Zr 3d5/2 binding energy from the clean face's vacuum level, in eV", "methods_and_checks": ["Plane-wave PAW DFT in VASP 6.6.1, as the difference of total energies with and without a core hole, corrected on a surface for the hole's periodic images. Each functional takes the same structure, which r²SCAN+rVV10 in our DFT code relaxed, mostly from a learned potential's proposal. Each element's binding energies are tied to one measured line, so the functionals' agreement on their size shows little, and it's their changes between members that test them. The runs have a frozen core, and on our test molecules r²SCAN's 2p shifts of Al, Si, P and S were on average 6 to 7% larger than all-electron PySCF's, by up to 0.6 eV, and some metals' were off by as large a share or more. A small shift whose initial- and final-state parts nearly cancel can be off by a larger one. A member with unlike atoms of an element gives the sort that its note names. Unless the quantity names an element, that atom can be of another element from one member to the next, as the one that binds comes first. Outside metals each face has its own zero, its vacuum level, so a change of binding energy between faces includes that of their potentials, and spectra wouldn't show it as it stands. Members can differ in their site and coverage, and their own records have the known errors."], "members": [{"member": "Cl", "note": "3d5/2 of Zr in Cl3Zr, bonded to 3 Cl, and to 3 O of the surface; its own record has a doubt; its sort is unchecked against measurements", "r²SCAN": 187.22, "HSE06": 187.27, "PBEsol": 186.8}, {"member": "NMe₂", "note": "3d5/2 of Zr in C6H18N3Zr, bonded to 3 N, and to 2 O of the surface; its sort is unchecked against measurements", "r²SCAN": 185.75, "HSE06": 185.76, "PBEsol": 185.45}], "agreement": {"margin": 0.1, "all methods": {"on_each_member's_sign": {"agree": 2, "disagree": 0}, "on_each_pair's_order": {"agree": 1, "disagree": 0}}, "HSE06 against r²SCAN": {"on_each_member's_sign": {"agree": 2, "disagree": 0}, "on_each_pair's_order": {"agree": 1, "disagree": 0}, "mean_difference": 0.03, "mean_absolute_difference_as_percent_of_the_mean_size": 0.0, "mean_absolute_difference_in_changes_between_members_as_percent_of_their_mean_size": 2.7}, "PBEsol against r²SCAN": {"on_each_member's_sign": {"agree": 2, "disagree": 0}, "on_each_pair's_order": {"agree": 1, "disagree": 0}, "mean_difference": -0.36, "mean_absolute_difference_as_percent_of_the_mean_size": 0.2, "mean_absolute_difference_in_changes_between_members_as_percent_of_their_mean_size": 8.2}}}, {"quantity": "shift from the substrate's own line, of a surface atom that the species has changed, in eV", "methods_and_checks": ["Plane-wave PAW DFT in VASP 6.6.1, as the difference of total energies with and without a core hole, corrected on a surface for the hole's periodic images. Each functional takes the same structure, which r²SCAN+rVV10 in our DFT code relaxed, mostly from a learned potential's proposal. Each element's binding energies are tied to one measured line, so the functionals' agreement on their size shows little, and it's their changes between members that test them. The runs have a frozen core, and on our test molecules r²SCAN's 2p shifts of Al, Si, P and S were on average 6 to 7% larger than all-electron PySCF's, by up to 0.6 eV, and some metals' were off by as large a share or more. A small shift whose initial- and final-state parts nearly cancel can be off by a larger one. A member with unlike atoms of an element gives the sort that its note names. Unless the quantity names an element, that atom can be of another element from one member to the next, as the one that binds comes first. Outside metals each face has its own zero, its vacuum level, so a change of binding energy between faces includes that of their potentials, and spectra wouldn't show it as it stands. Members can differ in their site and coverage, and their own records have the known errors."], "members": [{"member": "Cl", "note": "1s of surface O bonded to 2 Hf, and to Zr of the species; its own record has a doubt; its sort is unchecked against measurements", "r²SCAN": -0.12, "HSE06": -0.11, "PBEsol": -0.14}, {"member": "NMe₂", "note": "4f7/2 of surface Hf bonded to 6 O, and to N of the species; its sort is unchecked against measurements", "r²SCAN": -0.04, "HSE06": -0.01, "PBEsol": -0.06}], "agreement": {"margin": 0.1, "all methods": {"on_each_member's_sign": {"agree": 1, "disagree": 0, "too_close_to_tell": 1}, "on_each_pair's_order": {"agree": 0, "disagree": 0, "too_close_to_tell": 1}}, "HSE06 against r²SCAN": {"on_each_member's_sign": {"agree": 1, "disagree": 0, "too_close_to_tell": 1}, "on_each_pair's_order": {"agree": 0, "disagree": 0, "too_close_to_tell": 1}, "mean_difference": 0.02, "mean_absolute_difference_as_percent_of_the_mean_size": null, "mean_absolute_difference_in_changes_between_members_as_percent_of_their_mean_size": null}, "PBEsol against r²SCAN": {"on_each_member's_sign": {"agree": 1, "disagree": 0, "too_close_to_tell": 1}, "on_each_pair's_order": {"agree": 0, "disagree": 0, "too_close_to_tell": 1}, "mean_difference": -0.02, "mean_absolute_difference_as_percent_of_the_mean_size": null, "mean_absolute_difference_in_changes_between_members_as_percent_of_their_mean_size": null}}}]}